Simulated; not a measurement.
{"formula": "LaCo4Al", "space_group": "Cmmm", "property": "altermagnetism and spin splitting", "method": {"name": "r²SCAN", "program": "dft", "known_error": "Its classing of a given order agreed with a second analysis for all 137 antiferromagnets in our tests, so it is as sure as the calculated order and structure."}, "notes": ["The remaining notes are on the crystal's structure and ground state.", "r²SCAN puts the magnetic metals Cr, Fe and Co too low in energy beside many of their compounds, so one that has been made can seem unstable, most of all where that element is among its competing phases.", "r²SCAN can give a metal moments that are too large, or that the real one lacks, and can choose the wrong order."], "caution": "The crystal's structure or ground state is in some doubt; see the notes after the results.", "values": {"is_altermagnet": false, "largest_spin_moment_within_a_sphere_μB": 1.84, "best_other_order_less_best_altermagnet_meV_per_magnetic_atom": -209}, "structure": {"cell": {"a": 5.076, "b": 9.222, "c": 3.975}, "sites": [["La", "2a", 0, 0, 0], ["Co", "4f", 0.25, 0.25, 0.5], ["Co", "4i", 0, 0.3068, 0], ["Al", "2c", 0.5, 0, 0.5]], "relaxed_in": "r²SCAN", "starting_structure": "a guess, made by putting other elements into another crystal's structure, and relaxing or resizing it with learned potentials"}, "ground_state": {"method": "r²SCAN", "program": "dft", "energy_above_hull_meV_per_atom": 71, "magnetic_order": "antiferromagnetic"}, "notes_on_the_results": {"notes": ["In the calculated order, spins are parallel out to 2.75 Å, and opposed in all of the Co2–Co2 pairs at 3.56 Å and in none of the Co1–Co1 pairs at 3.98 Å. An element's sites are numbered as they come in the structure. The real crystal's pattern can be another.", "It isn't an altermagnet, since a translation takes one spin's atoms to the other's, which makes the two spins' bands the same at every k-point. Of the orders that were searched, the best altermagnet lies 209 meV per Co higher. That compares the best order of each sort on the structure and k-points of the search's rougher runs, and so leaves out what each gains by relaxing.", "The remaining notes are on the crystal's structure and ground state.", "Learned potentials relaxed some other structures of this formula and put them higher, and DFT didn't calculate them, so one may still be lower."]}}